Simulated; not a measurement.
{"formula": "C7H14AgF3O3S4Si", "space_group": "P2_1", "property": "surface energy and band edges", "of": {"face": "(1 1 -1)", "terminations": ["H, with H at 0.39 Å, HC (out of H2C2F) at 0.88 Å, 3 H (out of AgH4OS) at 1.14 Å, C (out of HC2) at 1.35 Å, 2 H at 1.69 Å, S at 1.85 Å, C (out of HSiC2OF) at 2.03 Å, Si at 2.38 Å, CS (out of HCOS2) at 2.55 Å, HC (out of HCS) at 2.70 Å, H3S (out of H3CS) at 3.38 Å, HC at 3.96 Å, 2 H (out of H3F) at 4.24 Å and C at 4.35 Å beneath it as cut", "HF (out of H3F), with HO at 0.45 Å, F at 0.68 Å, C (out of H3CS) at 0.79 Å, H2C at 1.07 Å, H at 1.35 Å, S (out of HCS) at 1.47 Å, HOS (out of HCOS2) at 1.66 Å, C at 1.94 Å, F at 2.03 Å, HSiCOF (out of HSiC2OF) at 2.22 Å, O at 2.67 Å, HC (out of HC2) at 2.83 Å, AgHOS (out of AgH4OS) at 3.07 Å, HCF (out of H2C2F) at 3.34 Å, S at 3.64 Å, C at 3.73 Å, HO at 4.05 Å and AgHSF at 4.35 Å beneath it as cut"]}, "method": {"name": "r²SCAN+rVV10 on a slab", "program": "dft"}, "notes": ["The cut isn't flat, but goes round some atoms.", "The cut breaks 0.7 Ag–O (2.67 Å) and 0.7 Ag–S (2.49 Å) bonds per nm², for the two new faces together.", "The slab's two sides differ, so its energy and stress are their means, and any pair of numbers is in the order of the terminations.", "The slab is bare and stoichiometric. A learned potential (PET-OMat) chose its cut.", "The remaining notes are on the crystal's structure and ground state.", "r²SCAN+rVV10 puts Cu's and Ag's filled d levels too high, so such a compound's gap is typically 0.6 to 1.1 eV too narrow, and can close."], "caution": "Some of these results are doubtful; see the notes after them.", "structure": {"cell": {"a": 6.582, "b": 8.467, "c": 13.326, "beta": 92.42}, "sites": [["Ag", "2a", 0.2177, -0.0059, 0.0885], ["H", "2a", 0.0151, 0.8913, 0.5428], ["H", "2a", 0.0192, 0.6243, 0.2747], ["H", "2a", 0.0944, 0.2225, 0.515], ["H", "2a", 0.0987, 0.5012, 0.1087], ["H", "2a", 0.1615, 0.4125, 0.5603], ["H", "2a", 0.1587, 0.1135, 0.322], ["H", "2a", 0.2693, 0.5823, 0.0217], ["H", "2a", 0.2817, 0.1341, 0.8705], ["H", "2a", 0.345, 0.5846, 0.4426], ["H", "2a", 0.3499, 0.3143, 0.9318], ["H", "2a", 0.3412, 0.0898, 0.4218], ["H", "2a", 0.3964, 0.0269, 0.3004], ["H", "2a", 0.5154, 0.7067, 0.3786], ["H", "2a", 0.4509, 0.7541, 0.5024], ["Si", "2a", 0.1783, 0.8346, 0.3832], ["C", "2a", 0.0357, 0.3407, 0.5295], ["C", "2a", 0.073, 0.7442, 0.2597], ["C", "2a", 0.1546, 0.6099, 0.0758], ["C", "2a", 0.2249, 0.2476, 0.8957], ["C", "2a", 0.275, 0.8171, 0.7479], ["C", "2a", 0.2753, 0.0344, 0.3539], ["C", "2a", 0.3916, 0.7068, 0.4307], ["O", "2a", 0.3411, 0.3168, 0.1944], ["O", "2a", 0.4099, 0.8972, 0.9275], ["O", "2a", 0.4372, 0.6197, 0.8788], ["S", "2a", 0.0456, 0.2139, 0.994], ["S", "2a", 0.1332, 0.3649, 0.7904], ["S", "2a", 0.2785, 0.7263, 0.1739], ["S", "2a", 0.4679, 0.7848, 0.851], ["F", "2a", 0.0865, 0.8087, 0.781], ["F", "2a", 0.2987, 0.9613, 0.7075], ["F", "2a", 0.2919, 0.7104, 0.6749]], "relaxed_in": "r²SCAN+rVV10", "starting_structure": "a measured one from the Crystallography Open Database", "slab": {"atoms": 330, "thickness_A": 24.5, "surface_cell": {"a": 10.72, "b": 14.61, "gamma": 104.6}}}, "values": {"mean_surface_energy_J_per_m2": null, "ionisation_energy_eV": null, "electron_affinity_eV": null}, "ground_state": {"method": "r²SCAN+rVV10", "program": "dft", "energy_above_hull_meV_per_atom": 321, "magnetic_order": "none"}, "notes_on_the_results": {"notes": ["As cut, the slab has an electric field inside, from a polar cut or from charge that passes between its sides, and it wasn't relaxed. Another termination of this face needn't have one. Such a field tilts a slab's levels, and makes its energy depend on its thickness. So its figures are unreliable, and none is given as a value.", "The remaining notes are on the crystal's structure and ground state.", "Its volume ends 7% smaller than in the measured structure from which it began. The calculation leaves out thermal and zero-point expansion."], "on_the_method": {"known_error": "None applies, since it gives no value."}}, "run_times": {"this_property": ["The learned potential PET-OMat, first guess at the structure, which DFT may not use (66 atoms): 37 s on 4 vCPUs (AMD EPYC).", "The learned potential PET-OMat, screening and relaxations of candidate slabs, 8 runs: from 10 s (at most 128 atoms) to 29 min (at most 200 atoms, 11 faces) on 16 vCPUs, summing to 59 min.", "r²SCAN+rVV10 relaxation in a fixed cell, 4 runs (cell with vacuum): from 73 s (66 atoms, 6 k-points, 11 steps) to 3.0 min (198 atoms, 4 k-points, 12 steps) on 16 vCPUs (AMD EPYC), summing to 8.6 min.", "r²SCAN+rVV10 single point, 15 runs: from 15 s (66 atoms, 4 k-points, cell with vacuum) to 13 min (264 atoms, 27 k-points, cell with vacuum) on 16 vCPUs, summing to 36 min.", "r²SCAN+rVV10 single point (330 atoms, 24 k-points, cell with vacuum): 18 min on 32 vCPUs (Intel Xeon).", "r²SCAN+rVV10 single point with band energies, 4 runs: from 11 s (66 atoms, 8 k-points, bands at 1 k-point) to 3.2 min (198 atoms, 6 k-points, bands at 14 k-points, cell with vacuum) on 16 vCPUs (AMD EPYC), summing to 5.1 min.", "HSE06 single point with band energies (66 atoms, 8 k-points, bands at 1 k-point): 37 s on 32 vCPUs (AMD EPYC).", "HSE06 single point, 2 runs (cell with vacuum): 39 s (66 atoms, 4 k-points) and 1.7 min (132 atoms, 2 k-points) on 16 vCPUs (AMD EPYC).", "Together these used 40 vCPU-hours.", "These runs were for 4 cuts of its faces together."]}}